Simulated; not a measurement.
{"material": "amorphous SiO₂/largely crystalline HfO₂ with an oxide layer of 50% Ga and 50% Sr", "family": "dipole layers between amorphous silica and largely crystalline hafnia", "design": {"dopant": "Sr", "codopant": "Ga", "share": 50}, "added_cations_1e14_per_cm2": {"Ga": 3.63, "Sr": 3.63}, "method": "Learned potentials made this structure. NEP89 quenched the two films, and PET-MAD relaxed them, and then, with every mass set to 25 u, melted the middle of the stack at 5000 K, held it at 3200 K for 4.5 ps, cooled it to 1400 K in 9 ps and then to 100 K, and relaxed it. r²SCAN at 500 eV (PAW, Γ point, dipole correction) then relaxed it for up to 12 steps, towards 0.12 eV/Å. Atoms tagged 0 stayed where the potentials put them, and those tagged 2 moved as one body. The undoped stacks' and crystalline oxides' values were calculated beforehand in the DFT code, with the same PAW files. A threshold shift is the vacuum step of a blank, which is the same stack with a layer of HfO₂, less this stack's.", "check_against_measurements": "This method missed its check: for six elements, differences between mean shifts were 0.32 V off, where 0.25 was allowed and predicting no change gives 0.44. That supports a large change's direction, and not its size. The other quantities are unchecked. No measured shift was compared for Ga. Measured with Sr alone, in other stacks: the most negative of five caps of unknown dose (Kirsch et al., Applied Physics Letters, 2008), whose shifts were 0.25 to 0.6 V in size (Sivasubramani et al., VLSI Symposium 2007).", "limits": "There is no silicon channel, gate metal or fixed charge, and the layer was put at the interface by hand. The potentials have no explicit long-range electrostatics. PET-MAD's energies favour large dipoles more than r²SCAN's do, so it probably exaggerates differences between layers. The slab's free faces can set its gap. The melt's height is fixed by an assumed volume for each oxide, which the added thickness mostly repeats.", "note": "This is one small glass. Its step scatters from glass to glass by 0.6 to 1.2 V, depending on the layer, so only the mean of many is a prediction. A state's shares are as the DFT code divides it among the atoms, and another division would give other shares.", "zero_of_the_shifts": "The blank only adds HfO₂ to HfO₂, which should shift nothing, yet its vacuum step lies 0.26 ± 0.05 V from that of the stack with no layer, for an unknown cause. So the zero of these shifts is unsure by about that much, and those from the blank were mostly more negative than the measured ones.", "threshold_shift_of_all_cells_V": {"mean": -0.615, "standard_error": 0.08, "cells": 128, "mean_from_the_stack_with_no_layer": -0.35}, "r2SCAN": {"vacuum_step_hafnia_less_silica_eV": -2.841, "slab_gap_eV": 2.03, "highest_filled_state_shares": {"O": 0.92, "Si": 0.08, "Hf": 0.0, "Sr": 0.0, "Ga": 0.0}, "lowest_empty_state_shares": {"O": 0.46, "Si": 0.0, "Hf": 0.52, "Sr": 0.0, "Ga": 0.02}, "threshold_shift_V": 1.341, "largest_force_left_eV_per_angstrom": 0.236, "dopants": {"Ga": {"effective_coordination_number": 3.92, "oxygen_bond_angstrom": 1.833, "share_of_its_oxygens_on_Si": 0.5, "share_of_its_oxygens_on_Hf": 0.5}, "Sr": {"effective_coordination_number": 4.89, "oxygen_bond_angstrom": 2.535, "share_of_its_oxygens_on_Si": 0.84, "share_of_its_oxygens_on_Hf": 0.21}}, "Si_O_Si_bridges": 41, "oxygens_on_one_Si": 14, "O_O_bonds": 0}, "structure_from_the_learned_potentials": {"cell_angstrom": [10.5, 10.5, 29.0], "elements": "O Si O O O O Si O O O Si O O O Si O O Si O Si O Si O O O Si O Si Si O Si Si O O O O Si O O O O O Si O O O O O Si Si Si Si O O O O O O O O Si O O Si Si Si O O Si O Si O O Hf O Hf Hf Hf Hf O Hf O Hf Hf O O Hf O Hf O Hf O Hf O O Hf O O O Hf O Hf O O O O O O O O O O Hf O O O O O O O O O O O Hf Hf Hf O Hf O O Hf O O O O Hf O Hf O Hf O O O O O O O Sr O Ga Ga O Ga Sr Ga O O O O Sr Sr", "tags": "010100001001101001000101011101000010001111011110110101011011111010010011112211221221121212112222111112212221122121222111122212211112121112222121111111111111111111", "positions_angstrom": [[2.121, 7.28, 5.33], [6.515, 9.109, 9.965], [10.264, 1.556, 8.066], [5.409, 2.497, 13.271], [2.691, 8.242, 7.82], [8.355, 8.876, 6.885], [4.831, 10.38, 6.214], [0.05, 10.174, 6.105], [7.377, 2.491, 8.942], [6.27, 8.581, 8.453], [0.687, 0.964, 6.842], [4.2, 0.258, 12.618], [1.32, 2.593, 10.123], [10.127, 7.461, 5.702], [1.302, 8.192, 11.46], [0.096, 8.623, 8.117], [5.405, 4.219, 6.48], [5.923, 5.321, 10.168], [1.073, 3.748, 7.67], [0.381, 2.865, 8.825], [3.674, 9.359, 5.636], [8.163, 3.937, 8.726], [3.021, 3.514, 5.807], [6.237, 7.851, 13.557], [0.8, 4.905, 5.347], [4.916, 2.748, 11.697], [5.644, 6.653, 11.04], [4.946, 0.978, 13.868], [0.868, 6.426, 5.914], [5.258, 4.195, 11.139], [1.425, 3.586, 6.095], [3.498, 0.993, 8.437], [4.831, 1.484, 5.74], [4.603, 10.494, 7.807], [7.404, 10.483, 9.935], [6.742, 6.724, 6.723], [9.913, 8.779, 6.655], [4.023, 2.496, 8.039], [3.312, 0.651, 9.991], [1.898, 4.731, 11.626], [9.499, 3.805, 14.603], [8.229, 4.493, 7.298], [6.857, 8.356, 6.967], [3.835, 5.754, 13.468], [1.709, 7.118, 12.653], [9.645, 3.7, 9.495], [7.407, 8.323, 11.164], [1.055, 6.288, 7.533], [2.349, 5.638, 12.917], [6.737, 7.146, 12.175], [1.317, 7.613, 8.423], [9.096, 4.789, 15.847], [0.813, 2.128, 5.692], [10.459, 8.912, 11.84], [2.126, 0.716, 7.584], [5.654, 1.674, 10.759], [3.328, 2.588, 11.797], [6.137, 9.443, 5.971], [5.071, 9.321, 10.622], [1.369, 7.389, 10.021], [3.804, 10.132, 11.167], [0.851, 2.654, 12.791], [1.489, 5.151, 14.239], [5.452, 5.758, 7.094], [7.216, 1.582, 10.25], [3.242, 7.932, 6.302], [4.287, 6.706, 6.487], [2.567, 9.198, 11.475], [4.372, 2.923, 6.496], [5.309, 5.519, 8.7], [1.837, 3.101, 11.566], [7.521, 5.832, 12.635], [7.799, 10.225, 20.018], [7.626, 3.7, 18.472], [2.571, 3.345, 21.648], [4.322, 4.759, 22.134], [4.394, 4.087, 18.184], [9.622, 1.232, 19.546], [4.321, 10.006, 22.148], [6.076, 5.871, 21.854], [5.986, 6.614, 19.677], [9.57, 3.342, 21.652], [0.821, 4.757, 22.134], [2.524, 6.486, 19.488], [2.546, 5.063, 18.05], [2.571, 0.619, 21.852], [9.561, 6.627, 19.795], [4.32, 8.633, 23.62], [0.808, 9.006, 18.094], [7.818, 3.384, 23.607], [4.355, 8.944, 17.933], [4.309, 0.185, 20.042], [9.572, 2.091, 23.236], [2.571, 8.593, 21.664], [4.318, 3.387, 23.605], [0.822, 10.005, 22.148], [8.774, 6.27, 15.263], [7.84, 2.169, 19.879], [9.576, 10.281, 18.116], [0.896, 3.729, 18.102], [0.456, 8.544, 16.112], [7.823, 4.757, 22.138], [0.821, 6.191, 23.665], [7.745, 4.159, 16.489], [4.322, 0.948, 23.664], [6.069, 3.347, 21.65], [6.069, 8.594, 21.664], [9.499, 2.799, 18.171], [5.804, 2.648, 18.543], [0.822, 0.947, 23.666], [0.824, 3.386, 23.605], [2.565, 7.724, 17.772], [2.572, 7.338, 23.244], [3.055, 2.418, 18.146], [7.827, 6.191, 23.668], [9.571, 0.614, 21.857], [6.074, 0.62, 21.854], [0.663, 5.104, 19.853], [0.913, 2.28, 19.597], [6.056, 10.323, 18.062], [4.23, 7.67, 19.636], [9.573, 5.869, 21.85], [9.57, 8.591, 21.663], [4.322, 6.192, 23.664], [6.172, 1.006, 19.664], [7.82, 10.005, 22.15], [6.072, 2.095, 23.235], [4.379, 3.876, 16.201], [2.472, 0.983, 19.572], [6.082, 5.21, 18.247], [6.117, 7.827, 18.06], [2.572, 2.096, 23.234], [0.832, 10.3, 20.002], [2.57, 5.871, 21.849], [3.902, 1.136, 15.097], [8.089, 5.049, 19.918], [7.753, 9.019, 18.312], [7.822, 0.946, 23.67], [9.573, 7.337, 23.244], [0.822, 8.632, 23.62], [6.073, 7.34, 23.245], [4.252, 5.153, 20.034], [7.817, 8.631, 23.621], [1.454, 2.854, 16.093], [0.826, 7.648, 19.647], [9.366, 7.622, 17.978], [7.787, 8.893, 16.105], [7.489, 4.892, 9.961], [8.674, 10.203, 12.328], [8.197, 1.936, 11.47], [0.794, 3.48, 14.468], [3.248, 2.41, 16.156], [6.266, 0.136, 14.279], [6.202, 8.949, 15.044], [2.487, 7.334, 15.295], [9.293, 7.785, 16.042], [10.271, 4.976, 16.979], [2.526, 10.225, 18.005], [7.783, 7.583, 19.911], [4.618, 8.618, 15.984], [5.858, 4.928, 14.409], [9.074, 4.163, 11.952]]}, "structure_after_r2SCAN": {"cell_angstrom": [10.5, 10.5, 29.0], "elements": "O Si O O O O Si O O O Si O O O Si O O Si O Si O Si O O O Si O Si Si O Si Si O O O O Si O O O O O Si O O O O O Si Si Si Si O O O O O O O O Si O O Si Si Si O O Si O Si O O Hf O Hf Hf Hf Hf O Hf O Hf Hf O O Hf O Hf O Hf O Hf O O Hf O O O Hf O Hf O O O O O O O O O O Hf O O O O O O O O O O O Hf Hf Hf O Hf O O Hf O O O O Hf O Hf O Hf O O O O O O O Sr O Ga Ga O Ga Sr Ga O O O O Sr Sr", "tags": "010100001001101001000101011101000010001111011110110101011011111010010011112211221221121212112222111112212221122121222111122212211112121112222121111111111111111111", "positions_angstrom": [[2.121, 7.28, 5.33], [6.624, 9.279, 9.86], [10.264, 1.556, 8.066], [5.473, 2.583, 13.06], [2.691, 8.242, 7.82], [8.355, 8.876, 6.885], [4.831, 10.38, 6.214], [0.05, 10.174, 6.105], [7.412, 2.708, 8.733], [6.27, 8.581, 8.453], [0.687, 0.964, 6.842], [4.136, 0.33, 12.557], [1.341, 2.57, 10.082], [10.127, 7.461, 5.702], [1.316, 8.257, 11.392], [0.096, 8.623, 8.117], [5.405, 4.219, 6.48], [6.099, 5.471, 10.077], [1.073, 3.748, 7.67], [0.381, 2.865, 8.825], [3.674, 9.359, 5.636], [8.299, 4.106, 8.549], [3.021, 3.514, 5.807], [6.232, 7.947, 13.302], [0.8, 4.905, 5.347], [5.049, 2.918, 11.5], [5.825, 6.852, 10.853], [5.123, 1.071, 13.631], [0.868, 6.426, 5.914], [5.568, 4.391, 11.193], [1.425, 3.586, 6.095], [3.498, 0.993, 8.437], [4.831, 1.484, 5.74], [4.603, 10.494, 7.807], [7.455, 10.675, 9.705], [6.742, 6.724, 6.723], [9.913, 8.779, 6.655], [4.023, 2.496, 8.039], [3.25, 0.588, 9.983], [1.729, 4.777, 11.609], [9.734, 3.87, 14.408], [8.517, 4.648, 7.146], [6.857, 8.356, 6.967], [3.737, 6.201, 13.107], [1.358, 7.148, 12.615], [9.688, 3.756, 9.453], [7.598, 8.559, 11.032], [1.055, 6.288, 7.533], [2.236, 5.769, 12.855], [6.919, 7.349, 11.961], [1.317, 7.613, 8.423], [9.25, 5.011, 15.458], [0.813, 2.128, 5.692], [10.676, 9.292, 11.684], [2.126, 0.716, 7.584], [5.674, 1.846, 10.497], [3.468, 2.876, 11.508], [6.137, 9.443, 5.971], [5.237, 9.499, 10.626], [1.361, 7.396, 10.015], [3.859, 10.115, 11.117], [1.103, 2.487, 12.698], [1.707, 5.08, 14.209], [5.452, 5.758, 7.094], [7.255, 1.777, 10.021], [3.242, 7.932, 6.302], [4.287, 6.706, 6.487], [2.807, 8.967, 11.547], [4.372, 2.923, 6.496], [5.309, 5.519, 8.7], [1.911, 3.157, 11.46], [7.726, 6.066, 12.434], [8.014, 10.294, 19.416], [7.819, 3.772, 17.827], [2.781, 3.392, 21.022], [4.531, 4.806, 21.507], [4.59, 4.225, 17.611], [9.793, 1.267, 18.944], [4.53, 10.054, 21.521], [6.285, 5.918, 21.227], [6.255, 6.694, 19.087], [9.78, 3.389, 21.026], [1.03, 4.804, 21.507], [2.762, 6.59, 18.914], [2.696, 5.133, 17.524], [2.78, 0.666, 21.225], [9.802, 6.465, 18.849], [4.53, 8.68, 22.993], [1.064, 9.086, 17.519], [8.027, 3.431, 22.98], [4.565, 9.103, 17.505], [4.537, 0.119, 19.369], [9.782, 2.138, 22.609], [2.78, 8.64, 21.037], [4.527, 3.434, 22.978], [1.032, 10.052, 21.521], [9.287, 6.432, 14.728], [8.038, 2.24, 19.255], [9.796, 10.387, 17.511], [1.041, 3.781, 17.676], [0.8, 8.87, 15.479], [8.033, 4.804, 21.511], [1.03, 6.238, 23.038], [7.8, 4.443, 15.88], [4.531, 0.995, 23.038], [6.278, 3.394, 21.023], [6.278, 8.642, 21.038], [9.678, 2.799, 17.538], [6.02, 2.769, 17.928], [1.031, 0.994, 23.039], [1.034, 3.433, 22.978], [2.821, 7.897, 17.269], [2.781, 7.385, 22.617], [3.363, 2.521, 17.784], [8.036, 6.238, 23.041], [9.78, 0.661, 21.23], [6.283, 0.667, 21.227], [0.889, 5.075, 19.34], [1.087, 2.307, 19.046], [6.372, 10.476, 17.428], [4.478, 7.722, 19.112], [9.782, 5.916, 21.223], [9.779, 8.638, 21.036], [4.531, 6.24, 23.037], [6.388, 1.104, 19.031], [8.029, 10.052, 21.523], [6.281, 2.142, 22.608], [4.466, 3.935, 15.653], [2.684, 1.044, 19.021], [6.258, 5.348, 17.624], [6.331, 7.989, 17.53], [2.782, 2.143, 22.607], [1.054, 10.32, 19.387], [2.78, 5.919, 21.222], [4.206, 1.104, 14.958], [8.206, 5.057, 19.325], [8.033, 9.104, 17.712], [8.031, 0.993, 23.043], [9.782, 7.385, 22.617], [1.031, 8.68, 22.993], [6.283, 7.387, 22.618], [4.476, 5.227, 19.449], [8.026, 8.678, 22.994], [1.608, 2.776, 15.849], [0.986, 7.609, 19.011], [9.687, 7.816, 17.279], [8.111, 9.035, 15.516], [7.644, 5.101, 9.77], [8.825, 10.535, 12.147], [8.186, 2.159, 11.272], [0.976, 3.435, 14.252], [3.419, 2.43, 15.829], [6.511, 0.272, 13.811], [6.463, 9.127, 14.674], [2.939, 8.474, 14.213], [9.694, 8.036, 15.367], [10.077, 5.2, 16.959], [2.726, 10.401, 17.392], [8.122, 7.575, 19.194], [4.875, 8.897, 15.556], [5.77, 5.213, 13.981], [9.21, 4.388, 11.776]]}, "run_times": ["melt and quench of 2 cells with the learned potential PET-MAD, 64 runs (162 atoms): 2,303 to 5,479 s each on 4 vCPUs (AMD EPYC, Intel Xeon).", "r²SCAN relaxation, 128 runs (162 atoms): 106 to 926 s each on 16 vCPUs (AMD EPYC, Intel Xeon).", "HSE06 single point, 4 runs (162 atoms): 407 to 569 s each on 16 vCPUs (AMD EPYC)."]}